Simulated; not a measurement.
{"title": "Selective deposition: a molecule's loss from a full layer of pyridine on bare Mo(110), by H₂ [hydrogen]", "notation": "A star marks what is bound to the surface. Where an atom or a bond is called the face's, it may be the layer's.", "scope": "Only a few sorts of loss were searched, and “the by-product” is whatever leaves the layer. The co-reactant has to react within the layer. Any that splits elsewhere on the metal and diffuses in is left out. No other isomer of what leaves was searched.", "series": [{"series": "Selective deposition: a molecule's loss from a layer of pyridine on each surface, by H₂ [hydrogen]", "what_changes": "the surface"}, {"series": "Selective deposition: a molecule's loss from a layer of each inhibitor on bare Mo(110), by H₂ [hydrogen]", "what_changes": "the inhibitor"}, {"series": "Selective deposition: a molecule's loss from a layer of pyridine on bare Mo(110), by each co-reactant", "what_changes": "the co-reactant"}], "method": {"slab": "The slab was cut from the bulk crystal, with 4 atomic layers. The lowest 2 are held at the bulk's places. Its pattern was then repeated in a wider cell. It carries a layer of C₅H₄N from pyridine, held by N–Mo and C–Mo bonds (pyridine → C₅H₄N* + ½ H₂), with 7 in the cell, or 4.6 per nm². Learned potentials proposed that packing, and it's full by our own criterion. For each sort of loss up to three molecules were tried, from the half that the potential finds better held (or the nearest pairs, for a disulfide), and the easiest is given. A weaker one may go sooner, and the last ones later. For this record DFT relaxed all but the 44 held atoms of the slab's 158 (Mo₈₈C₃₅H₂₈N₇), in a periodic cell of 12.96 by 13.34 Å at 117° (1.54 nm²) that is 27.5 Å high.", "dft": "Plane-wave PAW DFT, with a cutoff of 510 eV (around which the plane waves fade out), a 2×2 mesh of k-points shifted from Γ by 0.5 and 0.5 of a step, Gaussian smearing of 0.2 eV and a dipole correction. Each gas is one molecule in a box, at the same cutoff. Structures were converged on r²SCAN+rVV10's own forces, to 0.03 eV/Å unless a doubt says otherwise, by our optimiser, in which a learned potential only chooses the next point. Each energy is then a single point with a search for lower electronic states, magnetic ones included. The values in optB88-vdW, rev-vdW-DF2 and RPBE are such single points on r²SCAN+rVV10's structures, and not those methods' own minima or saddles. RPBE has no dispersion term, so can put a state that dispersion binds, as it does a large adsorbed molecule, far too high.", "search_for_poses": "The bound state is the lowest unreacted one that the searches for reactions met, so only places near the reacting sites were tried.", "search_for_reactions": "The sorts of reaction were chosen by rule, from the molecule's groups and the face's sites. Each was searched with the potential PET-MAD (PET-MAD-S 1.6, learned from r²SCAN without spin), with D3(BJ) added, from many docked starts at a few sites of each kind, by climbing from half-made bonds and by driving them. DFT followed the likeliest paths of the likeliest sorts, going by their tops and by how firmly their products are held. A product is its own path's, where one was joined, and a lower one may lie at another site. A saddle has a negative curvature in DFT, and was followed down on both sides unless its outcome says otherwise. No barrier was searched for between the gas, the bound state and a path's own start. A lower path, or another reaction altogether, may exist.", "warnings": "The optimiser's points go through the program's interface for dynamics, which can warn of a trajectory's energy whenever the search jumps to an unrelated structure. A real change of electronic state at a given structure shows against its single point, and is then listed as a doubt.", "states": "All of these are r²SCAN+rVV10's, unless a key names another method. An atom's number is its place in the cell, and a bonded neighbour is any atom within about 1.3 times the sum of the covalent radii, which at a saddle can be a mere contact. An imaginary wavenumber is from DFT's curvature along a direction that the optimiser's model gave, so its size is a lower limit. Where a molecule has no bound empty level, its LUMO is a state of its box. The dipole is the whole cell's, and is positive where its positive end is on top. Lists of vibrations hold the other atoms still, and so can give a smaller imaginary one. Positions are those of the molecule and the atoms that hold it, with the vacuum along +z."}, "known_errors": ["This method's transition states missed our check against measurements: r²SCAN+rVV10 put 18 of 19, mostly of small molecules on silicon and metals, lower against the gas than experiments do, and was off by 0.38 eV on average (76% of their mean size, or 3.7 decades in a rate at 250 °C), and rev-vdW-DF2 by 0.30 eV (59%). A second check judged r²SCAN+rVV10's mean errors by pass marks that we fixed beforehand. Its measurements are mostly of small molecules, and its desorptions mostly of weakly bound ones, near 200 K. The 55 free-energy barriers to desorption from metals were 22% off, mostly too high, which passes, but is no better than guessing one value for all (rev-vdW-DF2 was 30% off, mostly too low, and misses). Without Au and Ag r²SCAN+rVV10's error is 32%, which would miss. The 31 on bare oxides and graphite were 18% off, which passes (rev-vdW-DF2 was 29% off, and misses). The 20 prefactors of desorption were 1.5 decades off, mostly too high, which only just passes, but is no better than guessing one value for all. The 16 free-energy barriers to a first reaction on metals were 26% off, mostly too low, which misses (rev-vdW-DF2 was 26% off, mostly too low, and misses). The 14 free-energy barriers to a layer's decomposition on metals were 51% off, mostly too high, which misses, and is no better than guessing one value for all (rev-vdW-DF2 was 50% off, and misses). The worst was four times too high, in a perfect layer that left its fragments no free site, and 3 more layers gave no value. The 10 chances that a precursor reacts at a collision were 4.2 decades off, too high in 8, which misses, and is no better than guessing one value for all (rev-vdW-DF2 was 4.0 decades off, too high in 8, and misses). About half of those references are our estimates from the dose that saturates a face, whereas the calculation is for its best site. The 12 chances that H₂ or CH₄ reacts at a collision with a metal were 1.6 decades off, too high in 12, which passes (rev-vdW-DF2 was 1.0 decades off, too high in 10, and passes). The 43 full layers' densities were 27% off, which misses. On metals the outcome was right for 42 of 43 molecules that react on heating, and 18 of 27 that leave whole, which misses. Another 5 of its slowest cases hadn't ended. No rate was checked for a precursor of Mo, Ru or Hf, on a native oxide, or for any precursor on a layer.", "Outside the rates, energies are electronic ones, extrapolated to no smearing, with no zero-point, thermal or entropy terms and no spin–orbit coupling. They hold for this slab and coverage, and the slab's size wasn't varied for this case.", "The layer is one small, perfect patch, and its neighbours' rearranging adds noise to every energy. A molecule beside a gap, a step or an earlier loss may go much sooner. One that has made further bonds to the face or to its neighbours, which this layer leaves out, may go much later.", "These are calculated steps on ideal slabs, and no forecast of whether or where a film grows, even where the methods agree. A rule that we built on such steps called 22 of 50 published cases of selective deposition rightly (44%), where always saying “no selectivity” gets 25."], "doubts": ["Some of these results are doubtful; see the notes after them."], "binding": {"value": {"quantity": "adsorption energy, which is negative where it binds. With its sign turned it's the barrier to desorption, if none lies in the way of adsorption", "eV": {"r²SCAN+rVV10": -0.06, "optB88-vdW": -0.09, "rev-vdW-DF2": -0.06, "RPBE": 0.06}, "agreement": "The slab's 3 methods with dispersion agree on the sign, and span 0.03 eV, about a value near zero. RPBE, without dispersion, has the opposite sign to r²SCAN+rVV10."}, "held_by": "no bond or hydrogen bond, going by distances", "shortest_distances_Å": {"its H to the face's C": 2.88}, "states": {"the surface alone": {"bonded_neighbours_Å": {"C104": "H108 1.08, C103 1.36, C99 1.41", "H155": "C149 1.08"}, "bader_charges_e": {"C104": 0.0, "H155": 0.01}, "work_function_eV": 2.59, "dipole_e_Å": 1.92}, "the free molecule": {"bonded_neighbours_Å": {"H159": "H160 0.74", "H160": "H159 0.74"}, "bader_charges_e": {"H159": 0.0, "H160": 0.0}, "homo_lumo_gap_eV": {"r²SCAN+rVV10": 10.91}}, "the bound molecule": {"bonded_neighbours_Å": {"C104": "H108 1.08, C103 1.36, C99 1.41", "H155": "C149 1.08", "H159": "H160 0.74", "H160": "H159 0.74"}, "bader_charges_e": {"C104": 0.0, "H155": 0.02, "H159": 0.02, "H160": -0.02, "sum over the atoms from the gas": 0.0}, "work_function_eV": 2.61, "dipole_e_Å": 1.91}}, "vibrations": {"method": "r²SCAN+rVV10, harmonic, with imaginary wavenumbers written as negative", "moving_atoms": "H2", "zero_point_energy_less_the_reactants_eV": 0.05, "wavenumbers_per_cm": [4380, 242, 203, 189, 127, 70]}, "positions_Å": "C99 4.00 5.01 16.78; C103 5.57 6.09 15.36; C104 5.06 5.93 16.61; H108 5.46 6.51 17.42; C149 6.72 0.65 16.69; H155 6.93 1.16 17.62; H159 6.55 3.79 17.84; H160 7.13 3.62 18.28"}, "reactions": [{"sort": "the group's replacement by the co-reactant", "equation": "C₅H₄N* + H₂ → pyridine + H*", "outcome": "DFT joined no sound path from the reactants to the product. A proposed top converged to a saddle.", "doubts": ["Some of these results are doubtful; see the notes after them."], "values": [{"quantity": "barrier, from the bound molecule to the highest saddle", "eV": {"optB88-vdW": 0.32, "rev-vdW-DF2": 0.2, "RPBE": 0.45}}, {"quantity": "energy of the highest saddle, from the reactants apart", "eV": {"optB88-vdW": 0.24, "rev-vdW-DF2": 0.14, "RPBE": 0.51}}, {"quantity": "reaction energy with the by-product in the gas, from the reactants apart", "eV": {"r²SCAN+rVV10": 0.96, "optB88-vdW": 0.85, "rev-vdW-DF2": 0.82, "RPBE": -0.99}, "agreement": "The slab's 3 methods with dispersion agree on the sign, and span 0.14 eV, or 15% of r²SCAN+rVV10's value. RPBE, without dispersion, has the opposite sign to r²SCAN+rVV10."}], "states": [{"state": "the saddle", "lengths_Å": {"H160–C111": 1.45, "H159–H160": 2.46, "H159–Mo88": 1.85, "C111–Mo79": 2.29, "C111–Mo85": 2.67, "C111–Mo88": 2.26, "N112–Mo74": 2.36, "N112–Mo79": 2.38, "N112–Mo85": 2.25}, "imaginary_wavenumber_per_cm": 828, "bonded_neighbours_Å": {"Mo74": "N112 2.36, 10 Mo at 2.64 to 3.24", "Mo79": "C131 2.23, C111 2.29, N112 2.38, 10 Mo at 2.65 to 3.24", "Mo85": "H160 2.12, C141 2.18, C111 2.67, N112 2.25, 10 Mo at 2.71 to 3.11", "Mo88": "H160 1.80, H159 1.85, C111 2.26, 10 Mo at 2.69 to 3.20", "C111": "C110 1.44, N112 1.45, Mo88 2.26, Mo79 2.29, Mo85 2.67", "N112": "C113 1.38, C111 1.45, Mo85 2.25, Mo74 2.36, Mo79 2.38", "H159": "Mo88 1.85, Mo71 2.03, Mo68 2.13", "H160": "Mo88 1.80, Mo85 2.12"}, "bader_charges_e": {"Mo74": 0.14, "Mo79": 0.43, "Mo85": 0.47, "Mo88": 0.37, "C111": -0.04, "N112": -1.3, "H159": -0.48, "H160": -0.16}, "work_function_eV": 2.62, "dipole_e_Å": 1.89}, {"state": "the surface after the step", "is": "a minimum", "lengths_Å": {"H159–Mo75": 2.04}, "bonded_neighbours_Å": {"Mo67": "H159 1.93, 10 Mo at 2.62 to 3.14", "Mo70": "H159 2.03, 10 Mo at 2.63 to 3.17", "Mo75": "H159 2.04, 10 Mo at 2.65 to 3.15", "Mo80": "N142 2.19, 10 Mo at 2.66 to 3.19", "H159": "Mo67 1.93, Mo70 2.03, Mo75 2.04"}, "bader_charges_e": {"Mo67": 0.14, "Mo70": 0.08, "Mo75": 0.1, "Mo80": 0.26, "H159": -0.51}, "work_function_eV": 2.74, "dipole_e_Å": 1.79, "other_bonds_since_the_reactants": "Mo67–H159 and Mo70–H159 formed"}], "vibrations_at_its_top": {"method": "r²SCAN+rVV10, harmonic, with imaginary wavenumbers written as negative", "note": "The whole molecule that moves in these is another of the layer's. Of the one that reacts, only the atoms at or beside its changing bonds move.", "moving_atoms": "C6H6N", "zero_point_energy_less_the_reactants_eV": 0.06}, "positions_Å": {"the saddle": "Mo67 6.05 6.49 12.59; Mo68 -2.68 -0.56 12.64; Mo70 3.41 5.87 12.60; Mo71 -4.96 1.61 12.65; Mo74 0.78 5.38 12.62; Mo75 5.75 3.79 12.64; Mo79 -1.81 4.80 12.65; Mo80 3.18 3.21 12.78; Mo85 0.42 2.67 12.67; Mo88 -2.32 2.13 12.68; C99 4.03 4.99 16.80; C100 3.59 4.28 15.73; C101 4.07 4.46 14.39; N102 5.06 5.48 14.26; C103 5.48 6.20 15.36; C104 5.02 5.99 16.62; H105 3.62 4.80 17.79; H106 2.81 3.54 15.88; H107 6.22 6.97 15.15; H108 5.39 6.60 17.43; C110 -2.06 3.24 15.72; C111 -1.50 3.35 14.40; N112 -0.25 4.07 14.30; C113 0.34 4.56 15.45; H159 -3.36 1.09 13.80; H160 -1.10 2.02 14.00", "the surface after the step": "Mo67 -6.91 6.49 12.58; Mo70 3.41 5.84 12.60; Mo74 0.79 5.39 12.67; Mo75 5.71 3.80 12.61; Mo79 -1.87 4.86 12.62; Mo85 0.30 2.67 12.67; Mo88 -2.30 2.17 12.65; C110 -1.87 3.08 15.51; C111 -1.28 3.47 14.26; N112 -0.03 4.16 14.32; C113 0.58 4.34 15.55; H159 5.02 5.35 13.74"}, "notes_on_the_results": {"doubts": ["Its saddle is DFT's version of a proposed path's top, and wasn't joined to the reactants and the product, so a higher one may lie on the way."]}}], "rates": {"about": "Rates are by transition-state theory, from each named method's energies on r²SCAN+rVV10's structures, with a value for each temperature. The spread is the range of the methods' logarithms. rev-vdW-DF2 and optB88-vdW are close kin, so their agreement shows little. Gases are ideal, with their translation, rigid rotation, symmetry number and spin. Calculated vibrations are r²SCAN+rVV10's harmonic ones, of the whole molecule and of the surface's light atoms that it engages. A small imaginary one counts as real, and any under 50 cm⁻¹ is raised to that. Every site is taken to cover 0.2 nm², to match the calculated one, to ignore its neighbours and to trap each molecule that strikes it while it's empty. Desorption follows from that by detailed balance. “At once” marks a constant over kT/h, about 10¹³ s⁻¹, where this theory fails and no spread is given. A reaction's rate is how fast an unreacted site is converted for good, if that were its only reaction. A layer's group that leaves as a molecule counts as lost only once it's in the gas. The rate includes the wait for a molecule, so it can't exceed the collisions, and methods that all reach that limit may still differ on the barrier. Tunnelling, other conformers and a weakly bound molecule's free gliding are left out, so the spread isn't the whole error. These are single steps on an ideal face, and not rates of growth. The saddle relaxes back to a split H₂, whose energy is known only in r²SCAN+rVV10. The other methods' rates shift that by their median difference in 35 like losses on this face.", "celsius": [150, 250, 350, 450], "gas_pressure_Pa": 10, "log10_collisions_with_a_site_per_second": [5.3, 5.2, 5.2, 5.1], "the_whole_molecule": {"vibrations": "calculated", "entropy_of_adsorption_J_per_mol_K_at_250_C_and_1_bar": -69, "desorption": {"log10_prefactor_per_second_at_250_C": 12.6, "log10_rate_constant_per_second": {"r²SCAN+rVV10": ["at once", 12.9, 12.8, 12.8], "rev-vdW-DF2": [12.9, 12.8, 12.8, 12.7], "optB88-vdW": [12.6, 12.6, 12.6, 12.6], "spread": [null, 0.3, 0.2, 0.2]}}, "log10_share_of_sites_taken_if_it_did_not_react": {"r²SCAN+rVV10": [-7.7, -7.7, -7.7, -7.6], "rev-vdW-DF2": [-7.6, -7.6, -7.6, -7.6], "optB88-vdW": [-7.4, -7.4, -7.4, -7.4], "spread": [0.3, 0.3, 0.3, 0.2]}}, "reactions": [{"equation": "C₅H₄N* + H₂ → pyridine + H*", "note": "Its path passes through a minimum at -1.45 eV in r²SCAN+rVV10, and its rate includes the wait there, with another state's vibrations standing in for that minimum's.", "vibrations": "calculated", "over_its_transition_state_from_the_bound_molecule": {"arrhenius_activation_energy_eV_at_250_C": {"r²SCAN+rVV10": 0.0, "rev-vdW-DF2": 0.13, "optB88-vdW": 0.25}, "log10_rate_constant_per_second": {"rev-vdW-DF2": [8.5, 8.8, 9.0, 9.1], "optB88-vdW": [7.1, 7.6, 8.0, 8.3]}}, "log10_chance_that_a_colliding_molecule_reacts_before_it_leaves": {"r²SCAN+rVV10": [-10.2, -7.8, -6.2, -5.1], "rev-vdW-DF2": [-8.5, -6.5, -5.1], "optB88-vdW": [-8.9, -6.8, -5.4, -4.6]}, "log10_rate_per_site_per_second": {"r²SCAN+rVV10": [-11.6, -5.9, -2.1, -0.1], "rev-vdW-DF2": [-7.7, -2.7, -0.1], "optB88-vdW": [-7.2, -2.4, -0.3, 0.5]}}]}, "notes_on_the_results": {"doubts": ["The layer is crowded, in that its weakest molecule gains 1.4 eV less than a lone one in r²SCAN+rVV10. Any one molecule's loss can relieve that, so a fast loss may only thin the layer."]}, "run_times": ["r²SCAN+rVV10 relaxation, with the learned potential PET-MAD choosing the steps, 7 runs (149 to 160 atoms): 308 to 1,142 s each on 16 vCPUs (AMD EPYC, Intel Xeon).", "r²SCAN+rVV10 single point, with a search for lower electronic states, 9 runs (149 to 160 atoms): 1,261 to 5,826 s each on 16 vCPUs (Intel Xeon).", "r²SCAN+rVV10 relaxation of a molecule in the DFT code, with the learned potential PET-MAD choosing the steps, 2 runs (2 to 11 atoms): 15 to 46 s each on 8 vCPUs (AMD EPYC, Intel Xeon).", "r²SCAN+rVV10 single point of a molecule in the DFT code, with a search for lower electronic states, 2 runs (2 to 11 atoms): 15 to 68 s each on 8 vCPUs (AMD EPYC, Intel Xeon).", "search for the step's paths with the learned potential PET-MAD and D3(BJ) (160 atoms): 6,355 s on 32 vCPUs (AMD EPYC).", "r²SCAN+rVV10 search for saddles and their ends in the DFT code, with the learned potential PET-MAD choosing the steps (160 atoms): 54,047 s on 16 vCPUs (Intel Xeon).", "search for the lowest product with the learned potential PET-MAD and D3(BJ) (160 atoms): 492 s on 32 vCPUs (AMD EPYC).", "r²SCAN+rVV10 search near a path's top in the DFT code, with the learned potential PET-MAD choosing the steps, 2 runs (160 atoms): 433 to 630 s each on 16 vCPUs (AMD EPYC).", "rev-vdW-DF2 single point, with a search for lower electronic states, 4 runs (149 to 160 atoms): 928 to 1,781 s each on 16 vCPUs (Intel Xeon).", "optB88-vdW single point, with a search for lower electronic states, 4 runs (149 to 160 atoms): 556 to 1,277 s each on 16 vCPUs (AMD EPYC, Intel Xeon).", "RPBE single point, with a search for lower electronic states, 4 runs (149 to 160 atoms): 488 to 1,482 s each on 16 vCPUs (AMD EPYC, Intel Xeon).", "anneals by molecular dynamics, and relaxations with a learned potential, and not DFT (149 atoms): 47 s on one shared H100.", "rev-vdW-DF2 single point of a molecule in the DFT code, with a search for lower electronic states, 2 runs (2 to 11 atoms): 9 to 54 s each on 8 vCPUs (AMD EPYC, Intel Xeon).", "optB88-vdW single point of a molecule in the DFT code, with a search for lower electronic states, 2 runs (2 to 11 atoms): 10 to 55 s each on 8 vCPUs (AMD EPYC, Intel Xeon).", "RPBE single point of a molecule in the DFT code, with a search for lower electronic states, 2 runs (2 to 11 atoms): 5 to 30 s each on 8 vCPUs (AMD EPYC, Intel Xeon).", "r²SCAN+rVV10 force constants by finite differences in the DFT code, 5 runs (149 to 160 atoms): 689 to 7,740 s each on 16 vCPUs (AMD EPYC, Intel Xeon).", "r²SCAN+rVV10 force constants by finite differences in the DFT code, 2 runs (2 to 11 atoms): 29 to 317 s each on 8 vCPUs (AMD EPYC)."]}